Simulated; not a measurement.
{"molecule": "MoCl5(NMe3)", "what": "How pentachloro(trimethylamine)molybdenum ionises, takes up an electron and breaks into ions, in the gas", "formula": "C3H9Cl5MoN", "ligands": {"NMe3": "trimethylamine"}, "about": "Each species is calculated as one molecule in vacuum, in its lowest form found. Molecules are chosen to fill series, and some have never been made.", "series": ["The ions of MCl5(NMe3), in the gas", "The ions of MoCl5L (L neutral), in the gas", "Ions by the loss of Cl from MCl5(NMe3), in the gas", "Ions by the loss of Cl from MoCl5L (L neutral), in the gas", "Ions by the loss of NMe3 from MCl5(NMe3), in the gas", "Ions by the loss of L from MoCl5L (L neutral), in the gas"], "method": {"program": "PySCF 2.15.1, with density fitting. Our own code converges most of its orbitals, by direct minimisation, moves the atoms, and does some of its sums in a faster order.", "structures": "Relaxed in ωB97X-D3(BJ) and def2-TZVP (def2-SVP on C and H past 12 atoms), with core potentials beyond Kr, and with diffuse s and p functions for an anion. Differences of its forces gave the harmonic vibrations. Hirshfeld's charges and spins rest on spherical, spin-restricted Hartree–Fock atoms in their ground configurations, with fractional fillings.", "search": "A neutral's shapes, conformers and spins were searched with the learned potential OrbMol-v2, and then with DFT. Each ion was relaxed in its likely spins, first in def2-SVP, from the neutral's structure, from forms that the potential proposed and, with up to 8 atoms, from stretched and bent ones. It's the lowest form that any start reached, even if its bonds changed. Other isomers weren't searched for, and may lie lower.", "energies": "Differences of single points on those structures, with all electrons and scalar relativity (X2C), in x2c-TZVPPall with diffuse s, p and d functions (on H, x2c-TZVPall with a diffuse s). Each electronic state is the lowest found in ωB97X-D3(BJ), and the other methods start from it. Open shells are unrestricted, and so is a singlet where that was found to lower it. The main method is ωB97M-V, whose VV10 term is added after convergence, and B2GP-PLYP is a double hybrid. Each species has the spin that is lowest in ωB97M-V, unless all three other functionals put another lower. PBE0, and r²SCAN more so, tend to spread a hole or an extra electron too widely, which makes such ions too stable. An anion counts only if it holds its electron, in ωB97M-V and at its own structure, since the energy of one that doesn't depends on the basis.", "shared_terms": "Every method's value includes the same spin–orbit shift, from two-component X2C with Boettger's screening, in a split-valence basis, with 30% exact and 70% non-collinear Slater exchange, whose spin part is scaled where a transition metal's spin would otherwise change. In tests that scaling itself lowered a state by up to 0.14 eV (2% of an ionisation energy), and which states had it isn't recorded. The shift can also miss much of a degenerate level's lowering, which matters most in small radicals of heavy metals. Adiabatic values and thresholds are for 0 K, with the same unscaled zero-point energies. Vertical ones have none. An affinity is positive where the anion lies below the neutral.", "neutrals_whose_search_was_refined_in_PBE0-D3(BJ)_in_dft": ["MoCl5(NMe3)", "MoCl5", "NMe3"]}, "checks_against_measurements": ["On 24 measured vertical ionisation energies of transition metals' compounds (d⁰ and d¹⁰ halides and oxides, metallocenes and two carbonyls), ωB97M-V is off by a mean of 0.22 eV (2.3%), which passes the limit of 5% that was set beforehand, as do its trends. It had no case like this one, so this counts as unchecked.", "On 23 measured adiabatic ionisation energies of transition metals' compounds (small oxides, carbonyls, Cp compounds and three monofluorides), ωB97M-V is off by a mean of 0.22 eV (2.9%), which passes the limit of 5% that was set beforehand, as do its trends. It had no case like this one, so this counts as unchecked.", "On 36 measured adiabatic electron affinities of transition metals' compounds (mostly oxides and carbonyls, with only two halides), ωB97M-V is off by a mean of 0.20 eV (9.8%), which passes the limit of 12% that was set beforehand, as do its trends. It had no case like this one, so this counts as unchecked.", "On 14 measured vertical detachment energies (two thirds of them of metal halides' closed-shell anions), ωB97M-V is off by a mean of 0.13 eV (2.7%), but that is too few to judge. It gave no value for 1 more. Its mean signed error is -2.0%, and its largest is 0.22 eV. Its differences between related molecules are 17% off, and 5 of the 5 that are clearly not zero have the right sign. The other methods' mean errors are PBE0-D3(BJ) 11.1% on 14, r²SCAN-D4 15.0% on 14, B2GP-PLYP-D3(BJ) 5.4% on 14, CCSD(T) 1.2% on 14.", "On 16 measured thresholds of dissociative ionisation (of halomethanes, three hydrides and three carbonyls), ωB97M-V is off by a mean of 0.25 eV (2.1%), which passes the limit of 3% that was set beforehand, as do its trends. It had no case like this one, so this counts as unchecked.", "Vertical affinities and the other thresholds have no check of their own."], "check_of_the_search": "120 of these molecules, of up to 25 atoms, were drawn at random and calculated again from other starts, with twice the search. Of 63 main-group ones, 59 kept their ionisation energies and adiabatic affinity within 0.05 eV (about 0.5% of an ionisation energy), and in 1 a value changed by over 0.2 eV or only one search found the ion. Of 57 with a transition metal, 54 kept their ionisation energies and adiabatic affinity within 0.05 eV (about 0.5% of an ionisation energy), and in none a value changed by over 0.2 eV or only one search found the ion.", "check_in_a_second_code": "Psi4 1.11 repeated ωB97M-V's single points for 56 small molecules drawn at random, from its own first guess and with no search for the electronic state. Of 99 adiabatic ionisation energies and affinities, 88 agree within 0.02 eV (about 0.2% of an ionisation energy, or 1% of an affinity), and 9 differ by over 0.1 eV. In 8 of those Psi4's total energies are the higher, as they would be if it stopped in a higher state. The median difference is 0.3 meV. ", "doubts": ["Some of these results are doubtful; see the notes after them."], "ionisation": {"vertical_ionisation_energy": {"eV": {"ωB97M-V": 8.96, "PBE0-D3(BJ)": 8.56, "r²SCAN-D4": 8.17, "B2GP-PLYP-D3(BJ)": 8.1}, "agreement": "They agree on its sign, and span 0.86 eV (10% of ωB97M-V's).", "of_which_eV": {"spin–orbit": 0.02}}, "adiabatic_ionisation_energy": {"the_ion_is": "loosely held pieces", "eV": {"ωB97M-V": 8.18, "PBE0-D3(BJ)": 7.99, "r²SCAN-D4": 7.95, "B2GP-PLYP-D3(BJ)": 8.28}, "agreement": "They agree on its sign, and span 0.33 eV (4% of ωB97M-V's).", "of_which_eV": {"zero-point": -0.13, "spin–orbit": 0.01}}, "the_ion's_relaxation_from_the_neutral's_structure_in_ωB97M-V_eV": -0.65, "the_orbital_that_is_emptied_in_ωB97M-V": {"percent_on": {"Mo 4d": 61, "Cl 3p": 36}, "rms_radius_Å": 1.7, "without_that_electron_it_is_a": "singlet"}, "notes": ["MoCl5(NMe3)⁺ has 1 stretched or broken Mo–N bond (4.10 Å). Without the long bond, its pieces are MoCl5 (Hirshfeld charge +0.13) and C3H9N (Hirshfeld charge +0.87).", "A spectrum is unlikely to show the adiabatic value, since that form is so unlike the neutral, and a barrier may lie between them.", "In the search's def2-SVP, the lowest form with the neutral's bonds is a singlet 0.6 eV higher, which may not be a minimum."]}, "attachment": {"vertical_electron_affinity": {"eV": {"ωB97M-V": 3.79, "PBE0-D3(BJ)": 3.49, "r²SCAN-D4": 3.21, "B2GP-PLYP-D3(BJ)": 3.34}, "agreement": "They agree on its sign, and span 0.58 eV (15% of ωB97M-V's).", "of_which_eV": {"spin–orbit": 0.0}}, "adiabatic_electron_affinity": {"eV": {"ωB97M-V": 4.16, "PBE0-D3(BJ)": 3.84, "r²SCAN-D4": 3.62, "B2GP-PLYP-D3(BJ)": 3.68}, "agreement": "They agree on its sign, and span 0.54 eV (13% of ωB97M-V's).", "of_which_eV": {"zero-point": 0.04, "spin–orbit": 0.0}}, "anion's_vertical_detachment_energy": {"eV": {"ωB97M-V": 4.35, "PBE0-D3(BJ)": 3.99, "r²SCAN-D4": 3.66, "B2GP-PLYP-D3(BJ)": 3.8}, "agreement": "They agree on its sign, and span 0.69 eV (16% of ωB97M-V's).", "of_which_eV": {"spin–orbit": -0.01}}, "the_ion's_relaxation_from_the_neutral's_structure_in_ωB97M-V_eV": -0.34, "the_extra_electron's_orbital_in_the_relaxed_anion_in_ωB97M-V": {"percent_on": {"Mo 4d": 66, "Cl 3p": 31}, "rms_radius_Å": 1.7, "without_that_electron_it_is_a": "doublet"}}, "breaking": {"a_threshold_is": "The least energy that an electron has to bring, for two parts at rest in their lowest forms. An ion can appear later than that, since no barrier or rate of breaking is calculated, and attachment happens only at the molecule's resonances, which aren't calculated either. A negative threshold means that the step gives out energy. To break a bond into neutrals or an ion pair, an electron usually has to excite the molecule first, which can take several eV more than the energy given. Only the breaks that are listed were calculated, and another, such as one within a ligand or the loss of H2 or HX, may need less.", "breaks": [{"parts": [{"species": "MoCl4(NMe3)", "name": "tetrachloro(trimethylamine)molybdenum", "spins": {"MoCl4(NMe3)": "triplet", "MoCl4(NMe3)⁺": "doublet", "MoCl4(NMe3)⁻": "quartet"}, "in_ωB97M-V_eV": {"adiabatic ionisation energy": 8.34, "adiabatic electron affinity": 2.7}}, {"species": "Cl", "name": "chlorine atom", "spins": {"Cl": "doublet", "Cl⁺": "triplet", "Cl⁻": "singlet"}, "in_ωB97M-V_eV": {"adiabatic ionisation energy": 12.99, "adiabatic electron affinity": 3.59}}], "thresholds": [{"bond dissociation energy at 0 K": "MoCl5(NMe3) → MoCl4(NMe3) + Cl", "eV": {"ωB97M-V": 1.37, "PBE0-D3(BJ)": 1.58, "r²SCAN-D4": 1.86, "B2GP-PLYP-D3(BJ)": 1.75}, "agreement": "They agree on its sign, and span 0.49 eV (36% of ωB97M-V's).", "of_which_eV": {"zero-point": -0.05, "spin–orbit": -0.02}}, {"dissociative ionisation": "e⁻ + MoCl5(NMe3) → MoCl4(NMe3)⁺ + Cl + 2 e⁻", "eV": {"ωB97M-V": 9.71, "PBE0-D3(BJ)": 9.69, "r²SCAN-D4": 9.76, "B2GP-PLYP-D3(BJ)": 9.68}, "agreement": "They agree on its sign, and span 0.08 eV (1% of ωB97M-V's).", "of_which_eV": {"zero-point": -0.04, "spin–orbit": -0.04}, "dissociation_energy_of_MoCl5(NMe3)⁺_into_these_in_ωB97M-V_eV": 1.54}, {"dissociative ionisation": "e⁻ + MoCl5(NMe3) → MoCl4(NMe3) + Cl⁺ + 2 e⁻", "eV": {"ωB97M-V": 14.36, "PBE0-D3(BJ)": 14.55, "r²SCAN-D4": 14.89, "B2GP-PLYP-D3(BJ)": 14.64}, "agreement": "They agree on its sign, and span 0.53 eV (4% of ωB97M-V's).", "of_which_eV": {"zero-point": -0.05, "spin–orbit": 0.0}, "dissociation_energy_of_MoCl5(NMe3)⁺_into_these_in_ωB97M-V_eV": 6.18}, {"dissociative attachment": "e⁻ + MoCl5(NMe3) → MoCl4(NMe3)⁻ + Cl", "eV": {"ωB97M-V": -1.32, "PBE0-D3(BJ)": -0.86, "r²SCAN-D4": -0.43, "B2GP-PLYP-D3(BJ)": -0.65}, "agreement": "They agree on its sign, and span 0.89 eV (67% of ωB97M-V's).", "of_which_eV": {"zero-point": -0.08, "spin–orbit": -0.02}, "dissociation_energy_of_MoCl5(NMe3)⁻_into_these_in_ωB97M-V_eV": 2.84}, {"dissociative attachment": "e⁻ + MoCl5(NMe3) → MoCl4(NMe3) + Cl⁻", "eV": {"ωB97M-V": -2.21, "PBE0-D3(BJ)": -1.94, "r²SCAN-D4": -1.71, "B2GP-PLYP-D3(BJ)": -1.76}, "agreement": "They agree on its sign, and span 0.50 eV (23% of ωB97M-V's).", "of_which_eV": {"zero-point": -0.05, "spin–orbit": 0.02}, "dissociation_energy_of_MoCl5(NMe3)⁻_into_these_in_ωB97M-V_eV": 1.95}, {"ion pair": "e⁻ + MoCl5(NMe3) → MoCl4(NMe3)⁺ + Cl⁻ + e⁻", "eV": {"ωB97M-V": 6.13, "PBE0-D3(BJ)": 6.17, "r²SCAN-D4": 6.19, "B2GP-PLYP-D3(BJ)": 6.17}, "agreement": "They agree on its sign, and span 0.06 eV (1% of ωB97M-V's).", "of_which_eV": {"zero-point": -0.04, "spin–orbit": 0.0}}]}, {"parts": [{"species": "MoCl5", "name": "molybdenum pentachloride", "spins": {"MoCl5": "doublet", "MoCl5⁺": "singlet", "MoCl5⁻": "triplet"}, "in_ωB97M-V_eV": {"adiabatic ionisation energy": 9.47, "adiabatic electron affinity": 4.39}}, {"species": "NMe3", "name": "trimethylamine", "spins": {"NMe3": "singlet", "NMe3⁺": "doublet"}, "in_ωB97M-V_eV": {"adiabatic ionisation energy": 7.72}, "notes": ["No form of NMe3⁻ was found that holds its electron and lies less than 1 eV above NMe3, in ωB97X-D3(BJ) and without zero-point energy."]}], "thresholds": [{"bond dissociation energy at 0 K": "MoCl5(NMe3) → MoCl5 + NMe3", "eV": {"ωB97M-V": 0.89, "PBE0-D3(BJ)": 0.86, "r²SCAN-D4": 0.84, "B2GP-PLYP-D3(BJ)": 1.02}, "agreement": "They agree on its sign, and span 0.18 eV (20% of ωB97M-V's).", "of_which_eV": {"zero-point": -0.12, "spin–orbit": 0.0}}, {"dissociative ionisation": "e⁻ + MoCl5(NMe3) → MoCl5⁺ + NMe3 + 2 e⁻", "eV": {"ωB97M-V": 10.36, "PBE0-D3(BJ)": 10.03, "r²SCAN-D4": 9.72, "B2GP-PLYP-D3(BJ)": 9.9}, "agreement": "They agree on its sign, and span 0.64 eV (6% of ωB97M-V's).", "of_which_eV": {"zero-point": -0.11, "spin–orbit": 0.02}, "dissociation_energy_of_MoCl5(NMe3)⁺_into_these_in_ωB97M-V_eV": 2.18}, {"dissociative ionisation": "e⁻ + MoCl5(NMe3) → MoCl5 + NMe3⁺ + 2 e⁻", "eV": {"ωB97M-V": 8.62, "PBE0-D3(BJ)": 8.42, "r²SCAN-D4": 8.3, "B2GP-PLYP-D3(BJ)": 8.72}, "agreement": "They agree on its sign, and span 0.42 eV (5% of ωB97M-V's).", "of_which_eV": {"zero-point": -0.17, "spin–orbit": 0.0}, "dissociation_energy_of_MoCl5(NMe3)⁺_into_these_in_ωB97M-V_eV": 0.44}, {"dissociative attachment": "e⁻ + MoCl5(NMe3) → MoCl5⁻ + NMe3", "eV": {"ωB97M-V": -3.5, "PBE0-D3(BJ)": -3.24, "r²SCAN-D4": -3.05, "B2GP-PLYP-D3(BJ)": -2.96}, "agreement": "They agree on its sign, and span 0.54 eV (15% of ωB97M-V's).", "of_which_eV": {"zero-point": -0.14, "spin–orbit": 0.02}, "dissociation_energy_of_MoCl5(NMe3)⁻_into_these_in_ωB97M-V_eV": 0.67}, {"ion pair": "e⁻ + MoCl5(NMe3) → MoCl5⁻ + NMe3⁺ + e⁻", "eV": {"ωB97M-V": 4.22, "PBE0-D3(BJ)": 4.32, "r²SCAN-D4": 4.42, "B2GP-PLYP-D3(BJ)": 4.74}, "agreement": "They agree on its sign, and span 0.52 eV (12% of ωB97M-V's).", "of_which_eV": {"zero-point": -0.19, "spin–orbit": 0.02}}]}], "notes": ["In ωB97M-V the lowest dissociative ionisation here is e⁻ + MoCl5(NMe3) → MoCl5 + NMe3⁺ + 2 e⁻, at 8.62 eV. It's the lowest in the other methods too.", "In ωB97M-V the lowest dissociative attachment here is e⁻ + MoCl5(NMe3) → MoCl5⁻ + NMe3, at -3.50 eV. It's the lowest in the other methods too."]}, "structures": [{"species": "MoCl5(NMe3)", "spin": "doublet", "⟨S²⟩_in_ωB97M-V": 0.76, "in_ωB97X-D3(BJ)": {"parts": [{"part": "Mo", "count": 1, "Hirshfeld_charge_e": 0.66, "Hirshfeld_spin": 0.8}, {"part": "Cl", "count": 2, "distances_Å": {"Mo–Cl": 2.26}, "Hirshfeld_charge_e": -0.13, "Hirshfeld_spin": -0.01}, {"part": "Cl", "count": 1, "distances_Å": {"Mo–Cl": 2.315}, "Hirshfeld_charge_e": -0.22, "Hirshfeld_spin": 0.08}, {"part": "Cl", "count": 1, "distances_Å": {"Mo–Cl": 2.301}, "Hirshfeld_charge_e": -0.2, "Hirshfeld_spin": 0.07}, {"part": "Cl", "count": 1, "distances_Å": {"Mo–Cl": 2.236}, "Hirshfeld_charge_e": -0.14, "Hirshfeld_spin": 0.07}, {"part": "NMe3", "count": 1, "distances_Å": {"Mo–N": 2.417}, "Hirshfeld_charge_e": 0.17, "Hirshfeld_spin": 0.01}], "angles_degrees": {"Cl–Mo–Cl": [87, 88, 91, 93, 96, 97, 167, 178], "Cl–Mo–N": [83, 85, 93, 175]}, "zero_point_energy_eV": 3.609, "atoms_Å": "Mo 0.000 0.000 0.000; Cl -0.251 0.389 2.212; Cl 0.914 2.121 -0.159; Cl -0.858 -2.122 0.237; Cl -1.998 0.772 -0.643; Cl 0.766 -0.411 -2.086; C 2.466 -2.155 -0.231; N 2.098 -1.013 0.644; C 3.180 -0.006 0.562; C 2.066 -1.549 2.027; H 3.374 -2.637 0.167; H 1.645 -2.882 -0.255; H 2.668 -1.804 -1.247; H 3.236 0.392 -0.459; H 2.967 0.821 1.249; H 4.143 -0.472 0.831; H 3.004 -2.093 2.228; H 1.970 -0.731 2.747; H 1.216 -2.233 2.138"}}, {"species": "MoCl5(NMe3)⁺", "spin": "triplet", "⟨S²⟩_in_ωB97M-V": 2.01, "spins_relaxed": ["singlet", "triplet"], "starts_relaxed": {"by the learned potential": 40, "by DFT": 5}, "in_ωB97X-D3(BJ)": {"parts": [{"part": "Mo", "count": 1, "Hirshfeld_charge_e": 0.65, "Hirshfeld_spin": 0.82}, {"part": "Cl", "count": 2, "distances_Å": {"Mo–Cl": 2.262}, "Hirshfeld_charge_e": -0.14, "Hirshfeld_spin": 0.04}, {"part": "Cl", "count": 1, "distances_Å": {"Mo–Cl": 2.286}, "Hirshfeld_charge_e": -0.17, "Hirshfeld_spin": 0.05}, {"part": "Cl", "count": 1, "distances_Å": {"Mo–Cl": 2.251}, "Hirshfeld_charge_e": -0.13, "Hirshfeld_spin": 0.06}, {"part": "Cl", "count": 1, "distances_Å": {"Mo–Cl": 2.144}, "Hirshfeld_charge_e": 0.05, "Hirshfeld_spin": -0.01}, {"part": "NMe3", "count": 1, "distances_Å": {"Mo–N": 4.105}, "Hirshfeld_charge_e": 0.87, "Hirshfeld_spin": 1.0}], "angles_degrees": {"Cl–Mo–Cl": [84, 85, 105, 111, 137, 150], "Cl–Mo–N": [59, 68, 71, 91, 164]}, "zero_point_energy_eV": 3.477, "atoms_Å": "Mo 0.000 0.000 0.000; Cl 1.122 -0.683 -1.841; Cl -0.085 -2.231 0.491; Cl 1.196 1.894 -0.223; Cl -2.018 0.545 -0.475; Cl 0.416 0.234 2.211; C 3.310 -3.083 0.143; N 3.362 -2.053 1.154; C 3.837 -0.735 0.803; C 2.983 -2.351 2.514; H 2.945 -4.023 0.572; H 2.642 -2.747 -0.668; H 4.323 -3.214 -0.278; H 3.785 -0.587 -0.283; H 3.244 0.024 1.334; H 4.888 -0.647 1.139; H 3.477 -3.283 2.833; H 3.243 -1.517 3.176; H 1.889 -2.515 2.534"}}, {"species": "MoCl5(NMe3)⁻", "spin": "triplet", "⟨S²⟩_in_ωB97M-V": 2.01, "spins_relaxed": ["singlet", "triplet"], "electronic_energies_of_other_low_spins_over_this_one_eV": {"singlet": {"ωB97M-V": 0.35, "PBE0-D3(BJ)": 0.36, "r²SCAN-D4": 0.39, "B2GP-PLYP-D3(BJ)": 0.37, "note": "This is a mixture of spins (⟨S²⟩ is 1.00 in ωB97M-V), so the pure singlet's gap may differ much. It's probably about twice as large."}}, "starts_relaxed": {"by the learned potential": 40, "by DFT": 4}, "in_ωB97X-D3(BJ)": {"parts": [{"part": "Mo", "count": 1, "Hirshfeld_charge_e": 0.55, "Hirshfeld_spin": 1.63}, {"part": "Cl", "count": 4, "distances_Å": {"Mo–Cl": 2.357}, "Hirshfeld_charge_e": -0.3, "Hirshfeld_spin": 0.05}, {"part": "Cl", "count": 1, "distances_Å": {"Mo–Cl": 2.332}, "Hirshfeld_charge_e": -0.34, "Hirshfeld_spin": 0.12}, {"part": "NMe3", "count": 1, "distances_Å": {"Mo–N": 2.396}, "Hirshfeld_charge_e": -0.02, "Hirshfeld_spin": 0.04}], "angles_degrees": {"Cl–Mo–Cl": [87, 89, 90, 91, 92, 94, 175, 176], "Cl–Mo–N": [85, 86, 91, 92, 176]}, "zero_point_energy_eV": 3.572, "atoms_Å": "Mo 0.000 0.000 0.000; Cl -0.550 0.345 2.265; Cl 0.943 2.164 0.029; Cl -0.857 -2.187 0.128; Cl -2.063 0.824 -0.711; Cl 0.740 -0.240 -2.218; C 2.402 -2.165 -0.224; N 2.085 -0.998 0.627; C 3.182 -0.024 0.487; C 2.036 -1.464 2.026; H 3.360 -2.611 0.105; H 1.599 -2.905 -0.142; H 2.479 -1.846 -1.269; H 3.206 0.349 -0.545; H 3.008 0.828 1.154; H 4.148 -0.506 0.735; H 2.982 -1.978 2.282; H 1.882 -0.611 2.695; H 1.192 -2.155 2.147"}}], "notes_on_the_results": {"doubts": ["ωB97M-V lies 0.46 eV outside the other functionals' range for e⁻ + MoCl5(NMe3) → MoCl4(NMe3)⁻ + Cl (and over 0.3 eV for the adiabatic electron affinity, the anion's vertical detachment energy, the vertical ionisation energy and 1 more threshold), so the main value is unsure. In smaller compounds of transition metals where it did so, CCSD(T) usually lay towards the others.", "In B2GP-PLYP-D3(BJ) the adiabatic ionisation energy is above the vertical one, by up to 0.31 eV in electronic energy, which a method's own lowest structures and states couldn't give. These are single points on ωB97X-D3(BJ)'s, so at least one of the two values is poor there."]}, "run_times": ["ωB97X-D3(BJ) relaxations of a neutral species, with its vibrations, and its single points in four functionals and with spin–orbit coupling, and its ions at that structure, its Hartree–Fock orbitals and its dipole in small fields, in PySCF, 2 runs (18 to 19 atoms): 2,382 to 2,828 s each on 16 vCPUs (AMD EPYC).", "search over the ions' shapes, conformers and spins, with the learned potential OrbMol-v2, 4 runs (6 to 19 atoms): 33 to 168 s each on 4 vCPUs (AMD EPYC).", "ωB97X-D3(BJ) relaxations of a cation, with its vibrations, and its single points in four functionals and with spin–orbit coupling, in PySCF, 2 runs (18 to 19 atoms): 1,530 to 3,380 s each on 16 vCPUs (AMD EPYC, Intel Xeon).", "ωB97X-D3(BJ) relaxations of an anion, with its vibrations, and its single points in four functionals and with spin–orbit coupling, in PySCF, 2 runs (18 to 19 atoms): 1,767 to 4,076 s each on 16 vCPUs (AMD EPYC, Intel Xeon).", "search over shapes, conformers and spins, with the learned potential OrbMol-v2 (18 atoms): 75 s on 4 vCPUs (AMD EPYC).", "ωB97X-D3(BJ) relaxations of a neutral species, with its vibrations, and its single points in four functionals and with spin–orbit coupling, and its ions at that structure, its Hartree–Fock orbitals and its dipole in small fields, in PySCF, 2 runs (1 to 13 atoms): 20 to 304 s each on 4 vCPUs (AMD EPYC).", "ωB97X-D3(BJ) relaxations of a cation, with its vibrations, and its single points in four functionals and with spin–orbit coupling, in PySCF, 2 runs (1 to 13 atoms): 14 to 242 s each on 4 vCPUs (AMD EPYC).", "ωB97X-D3(BJ) relaxations of an anion, with its vibrations, and its single points in four functionals and with spin–orbit coupling, in PySCF (1 atoms): 13 s on 4 vCPUs (AMD EPYC).", "ωB97X-D3(BJ) relaxations of a neutral species, with its vibrations, and its single points in four functionals and with spin–orbit coupling, and its ions at that structure, its Hartree–Fock orbitals and its dipole in small fields, in PySCF (6 atoms): 1,375 s on 8 vCPUs (Intel Xeon).", "ωB97X-D3(BJ) relaxations of a cation, with its vibrations, and its single points in four functionals and with spin–orbit coupling, in PySCF (6 atoms): 2,160 s on 8 vCPUs (AMD EPYC).", "ωB97X-D3(BJ) relaxations of an anion, with its vibrations, and its single points in four functionals and with spin–orbit coupling, in PySCF (6 atoms): 1,969 s on 8 vCPUs (AMD EPYC).", "ωB97X-D3(BJ) relaxations of an anion, in PySCF (13 atoms): 129 s on 4 vCPUs (AMD EPYC)."]}